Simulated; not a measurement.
{"formula": "NiRuF6", "space_group": "R-3", "property": "magnetic ordering temperature, exchange couplings and magnons", "method": {"name": "r²SCAN+U (U = 2.4 eV on Ni) fit to collinear orders' energies, with a classical Monte Carlo", "program": "The DFT code and UppASD 6.0.2", "known_error": "On oxides and fluorides with a U it was mostly too low, and came within a quarter of the measured ordering temperature for 7 of 9 in our first test but only 1 of 11 in a second, where it gave 0.1 to 2 times the measured one, and it was far too high for a ferromagnetic iodide."}, "notes": ["Those differ slightly, which adds to the error of any difference between the runs, and can by itself fail a check.", "These values belong to the calculated collinear order, which may well not be the real one, and another order would have others.", "The couplings are from the energies of collinear orders, with the relaxed crystal held. 18 runs were made, in cells of up to 32 atoms. The k-meshes have 48 to 216 points. The order's distortion, which is averaged out of the structure, is left out of these runs too. It lowers the calculated order, so the model can understate that order's stability and its ordering temperature.", "The Curie–Weiss temperature is much rougher than an ordering temperature, and can have the wrong sign where couplings compete.", "With the same couplings, quantum spins S would have mean-field and Curie–Weiss temperatures (S + 1)/S times as large as these classical ones.", "With a U the couplings and magnons may still be too strong. Classical spins order too low, which can hide that in the temperature.", "The remaining notes are on the crystal's structure and ground state.", "r²SCAN+U can choose the wrong magnetic order, or give one to a crystal that really has none."], "caution": "Some of these results are doubtful; see the notes after them.", "values": {"neel_temperature_K": null}, "structure": {"cell": {"a": 4.946, "c": 13.698}, "sites": [["Ni", "3a", 0, 0, 0], ["Ru", "3b", 0, 0, 0.5], ["F", "18f", 0.009, 0.3608, 0.2492]], "relaxed_in": "r²SCAN+U (U = 2.4 eV on Ni)", "starting_structure": "a calculated one, made by putting other elements into a structure from the Materials Project or the Crystallography Open Database and relaxing it with the learned potential PET-OMat"}, "ground_state": {"method": "r²SCAN+U", "program": "dft", "energy_above_hull_meV_per_atom": 0, "magnetic_order": "antiferromagnetic"}, "notes_on_the_results": {"notes": ["The fit is too poor for any of the figures below to be given as a value. Such a misfit comes from couplings of more than two spins, from orbitals that are filled differently in different orders, or from longer couplings than could be fitted.", "They are fitted to E = −Σ J e·e over pairs of unit vectors, so a positive J favours parallel spins. There are 7 couplings, out to 6.8 Å, which take in those of longer bonds. Of the couplings, 4 are too small to tell from none, and taken as none. The fit misses the energies by 2.3 meV per spin, where those energies span 17 meV per spin. The spins are Ni 2.0 and Ru 2.0 μB, by the orders' net moments.", "The chief couplings in meV, each with the first atom's number of such neighbours and how their spins lie: Ni–Ru −2.32 (6 at 3.66 Å, 67% opposed); Ni–Ni −2.24 (6 at 4.95 Å, 67% opposed); Ru–Ru +1.53 (6 at 5.39 Å, 67% opposed).", "All of one atom's couplings add up to: Ni +9.12, Ru +1.58 meV. In such a sum each counts as positive where it favours this order. In the model, parallel spins lie 11 meV per spin above this order, with the structure held.", "Cooled in UppASD, the model ends in a spiral or canted state, 3.7 meV per spin below this order. That gain is 58.1% of the cooled state's energy. In that state the Ni–Ru pairs at 3.66 Å that are parallel in this order have a mean cosine of −0.72, and the Ru–Ru pairs at 5.39 Å that are opposed in this order have a mean cosine of +1.00. The gain is under twice what the fit misses its own energies by, so it doesn't show which state is really lower.", "In a classical Monte Carlo (UppASD) the cooled state orders at 40 K, against 61 K in mean field. That state isn't the collinear order that was calculated. The Curie–Weiss temperature is −62 K.", "The remaining notes are on the crystal's structure and ground state.", "In its magnetic order, a distortion strains the crystal by up to 0.8% and shifts atoms by up to 0.02 Å, which is averaged out in the structure that is given.", "The crystal has moments on Ru, which has no U, and in our tests on such compounds the gap in r²SCAN+U was typically a third of HSE06's.", "The ground state leaves out spin–orbit coupling, which is strong on Ru, and can change or remove the moments, and with them the order and any gap."]}, "run_times": {"this_property": ["r²SCAN+U single point, 12 runs (spin-polarised): from 16 s (16 atoms, 96 k-points) to 31 s (32 atoms, 54 k-points) on 16 vCPUs (AMD EPYC), summing to 4.5 min.", "r²SCAN+U single point, 6 runs (spin-polarised): from 32 s (8 atoms, 6×6×6 k-mesh) to 58 s (16 atoms, 108 k-points) on 4 vCPUs (AMD EPYC), summing to 4.6 min.", "UppASD, classical Heisenberg Monte Carlo temperature scan with the model's ground state (4 spins and 24 couplings per cell, supercells of some thousands of spins): 31 s on 16 vCPUs (AMD EPYC).", "Together these used 99 vCPU-minutes."]}}